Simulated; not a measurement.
{"formula": "LiTaS3", "space_group": "C2/m", "property": "effective masses", "method": {"name": "r²SCAN without spin–orbit coupling or phonons, as the bare bands' conductivity masses, averaged over each edge's carriers at 300 K", "program": "The DFT code and BoltzTraP2 26.3.1", "known_error": "In our tests against HSE06 with spin–orbit coupling, r²SCAN's mean masses were 8% off for the electrons of 12 semiconductors and 13% off for the holes of nine, which were mostly too light."}, "notes": ["A carrier's mass is the harmonic mean over directions.", "The distance to the next band is the least at one k-point, among the states within 0.1 eV of the edge.", "Spin–orbit coupling on its heavy atoms can change the masses markedly.", "Coordinates of k are in the reciprocal axes of the conventional cell.", "The remaining notes are on the crystal's structure and ground state.", "The gap in r²SCAN is typically 20 to 30% too narrow, by our tests."], "caution": "The crystal's structure or ground state is in some doubt; see the notes after the results.", "values": {"electron_mass_mₑ": 1.1, "electron_masses_by_direction_mₑ": {"at 6° from a": 0.83, "along b": 0.92, "at 6° from the normal to the ab plane": 2.1}, "electron_density_of_states_mass_mₑ": 2.1, "effective_density_of_conduction_states_at_300_K_per_cm3": 7.6e+19, "conduction_bottom_at": "zone-boundary point k = (0, 1, 0)", "distance_to_the_next_conduction_band_eV": 0.02, "hole_mass_mₑ": 0.78, "hole_masses_by_direction_mₑ": {"along b": 0.69, "at 9° from a": 0.75, "at 9° from the normal to the ab plane": 0.94}, "hole_density_of_states_mass_mₑ": 2.0, "effective_density_of_valence_states_at_300_K_per_cm3": 7.1e+19, "valence_top_at": "Γ", "distance_to_the_next_valence_band_eV": 0.01}, "structure": {"cell": {"a": 6.156, "b": 10.846, "c": 6.317, "beta": 108.08}, "sites": [["Li", "4g", 0, 0.1575, 0], ["Ta", "4h", 0, 0.335, 0.5], ["S", "4i", 0.2826, 0, 0.2663], ["S", "8j", 0.2468, 0.3183, 0.2644]], "relaxed_in": "r²SCAN", "starting_structure": "a calculated one from the Alexandria database"}, "ground_state": {"method": "r²SCAN", "program": "dft", "energy_above_hull_meV_per_atom": 24, "magnetic_order": "none"}, "notes_on_the_results": {"notes": ["The remaining notes are on the crystal's structure and ground state.", "Another structure of this formula, one from our own calculations in space group C2/m too but with its atoms arranged differently, lies 24 meV per atom below the crystal."]}, "run_times": {"this_property": ["r²SCAN single point with band energies (10 atoms, 60 k-points, bands at 88 k-points): 8 s on 4 vCPUs (AMD EPYC).", "r²SCAN single point with band energies, 4 runs (10 atoms, 60 k-points): from 5 s (bands at 290 k-points) to 10 s (bands at 261 k-points) on 16 vCPUs, summing to 28 s.", "BoltzTraP2, band interpolation and Boltzmann transport (10 atoms, 5 bands, 603 irreducible k-points): 8 s on 4 vCPUs (AMD EPYC).", "Together these used 8.5 vCPU-minutes."]}}